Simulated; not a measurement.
{"formula": "Mg2CdAs2", "space_group": "P3m1", "property": "effective masses", "method": {"name": "r²SCAN without spin–orbit coupling or phonons, as the bare bands' conductivity masses, averaged over each edge's carriers at 300 K", "program": "The DFT code and BoltzTraP2 26.3.1", "known_error": "In our tests against HSE06 with spin–orbit coupling, r²SCAN's mean masses were 8% off for the electrons of 12 semiconductors and 13% off for the holes of nine, which were mostly too light."}, "notes": ["A carrier's mass is the harmonic mean over directions.", "The distance to the next band is the least at one k-point, among the states within 0.1 eV of the edge.", "Coordinates of k are in the reciprocal axes of the conventional cell."], "values": {"electron_mass_mₑ": 0.21, "electron_masses_by_direction_mₑ": {"in the ab plane": 0.22, "along c": 0.2}, "electron_density_of_states_mass_mₑ": 0.73, "effective_density_of_conduction_states_at_300_K_per_cm3": 1.5e+19, "conduction_bottom_at": "Γ", "distance_to_the_next_conduction_band_eV": 0.92, "hole_mass_mₑ": 0.42, "hole_masses_by_direction_mₑ": {"in the ab plane": 1.3, "along c": 0.18}, "hole_density_of_states_mass_mₑ": 1.0, "effective_density_of_valence_states_at_300_K_per_cm3": 2.7e+19, "valence_top_at": "near k = (0.04, 0, 0)", "distance_to_the_next_valence_band_eV": 0.04}, "structure": {"cell": {"a": 4.278, "c": 6.853}, "sites": [["Mg", "1a", 0, 0, 0], ["Mg", "1b", "1/3", "2/3", 0.3597], ["Cd", "1c", "2/3", "1/3", 0.7316], ["As", "1a", 0, 0, 0.5844], ["As", "1c", "2/3", "1/3", 0.1367]], "relaxed_in": "r²SCAN", "starting_structure": "a calculated one, made by putting other elements into a structure from the Materials Project or the Crystallography Open Database and relaxing it with the learned potential PET-OMat"}, "ground_state": {"method": "r²SCAN", "program": "dft", "energy_above_hull_meV_per_atom": 34, "magnetic_order": "none"}, "notes_on_the_results": {"notes": ["The remaining notes are on the crystal's structure and ground state.", "At its size, the gap in r²SCAN is typically 20 to 40% too narrow, by our tests, and can be under half the real one."]}, "run_times": {"this_property": ["r²SCAN single point with band energies, 7 runs (5 atoms, 243 k-points): from 9 s (bands at 1 k-point) to 41 s (bands at 202 k-points) on 4 vCPUs (Intel Xeon), summing to 2.7 min.", "BoltzTraP2, band interpolation and Boltzmann transport (5 atoms, 4 bands, 614 irreducible k-points): 44 s on 4 vCPUs (Intel Xeon).", "Together these used 14 vCPU-minutes."]}}